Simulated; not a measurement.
{"formula": "BaZn5", "space_group": "P6/mmm", "property": "optical response and colour of a metal", "method": {"name": "r²SCAN", "program": "dft", "known_error": "In our tests on 21 metals, its reflectance near 633 nm missed the measured one by 4 percentage points in the median, but by 19 to 28 in copper, TiN and AuAl₂, and in an earlier test by 38 in VN."}, "notes": ["The spectrum is that of independent particles, without local fields or spin–orbit coupling. The free electrons' damping isn't calculated, but taken as 0.1 eV. The transitions between bands are smeared by 0.1 eV, and their lifetimes, which would smooth peaks and dips, are left out.", "A reflectance is a flat surface's at normal incidence, and the colour is that of its mirror reflection in daylight. They and ε are means over polarisations. The film is free-standing and has that mean ε, and the sunlight is AM1.5G. The sphere is far smaller than the wavelength, and a value for a range is a mean over photon energy. The dip is the lowest clear local minimum from 390 to 750 nm, and its place is only rough.", "The lowest plasmon is taken as the first energy at which ε₁ rises through zero with an ε₂ under 2, or under 5 if that zero is sharp. The strongest peak of energy loss can lie far higher. Over 8 eV ε₁ often grazes zero, so the plasmon can be many eV wide, and another zero could have counted. Its energy hasn't been tested against measurement."], "structure": {"cell": {"a": 5.668, "c": 4.24}, "sites": [["Ba", "1a", 0, 0, 0], ["Zn", "2c", "1/3", "2/3", 0], ["Zn", "3g", 0.5, 0, 0.5]], "relaxed_in": "r²SCAN", "starting_structure": "a calculated one from the Alexandria database"}, "values": {"unscreened_plasma_energy_of_free_electrons_eV": 5.43, "least_unscreened_plasma_energy_over_polarisations_eV": 5.02, "polarisation_of_plasmon_and_onset": "along c", "lowest_plasmon_eV": 10.82, "interband_onset_eV": null, "reflectance_percent": {"450 nm": 72, "550 nm": 67, "633 nm": 63, "650 nm": 63}, "permittivity_at_633_nm": {"ε1": -5.3, "ε2": 28}, "dip_in_reflectance": {"wavelength_nm": 720, "reflectance_percent": 61}, "interband_ε2": {"0.5 eV": 43, "0.75 eV": 47, "1 eV": 35, "1.25 eV": 33, "1.5 eV": 26, "2 eV": 28, "3 eV": 10, "5 eV": 3.7}, "plasmonic_quality_−ε1/ε2_at_633_nm": 0.19, "colour_CIELAB": {"L*": 85, "a*": -1, "b*": -4, "C*": 4}, "sunlight_absorbed_by_an_opaque_piece_percent": 32, "daylight_through_a_10_nm_film_percent": 15, "width_of_hyperbolic_range_eV": 0.0, "absorption_of_a_small_sphere_in_water_um2_per_um3": {"400 to 700 nm": 11, "700 to 1350 nm": 4.5}, "mean_interband_ε2_from_800_to_2500_nm": 37}, "ground_state": {"method": "r²SCAN", "program": "dft", "energy_above_hull_meV_per_atom": 80, "magnetic_order": "none"}, "notes_on_the_results": {"notes": ["The free electrons' plasma energy is 5.43 eV (5.0 across c and 6.2 along c). The plasmon is given for light polarised along c, where the crystal conducts best. With the transitions between bands, the lowest plasmon lies at 10.82 eV, where that polarisation's ε₁ rises through zero and ε₂, with the free electrons' part, is 0.74.", "For light polarised along c, the ε₂ of the transitions between bands is already over 1 at 0.3 eV, the lowest energy that is looked at, so no onset is given. A clear window, in which it stays under 1 just above the plasmon, is looked for only where the plasmon lies under 5 eV.", "At 633 nm, depending on the polarisation, it reflects 62% across c and 66% along c, a contrast of 4 points.", "The absorption of a small sphere of it in water has no strong, clear peak between 0.5 and 5 eV, but rises to 132 μm² per μm³ by 5 eV. The sphere's plasmon needs ε₁ near −3.5 and a small ε₂.", "From 1.66 eV to 1.86 eV, ε₁ is negative for one polarisation and positive for another. But to count as hyperbolic it has to be larger in size than ε₂ in both, and no such range is 0.05 eV wide. Within that stretch it comes nearest at 1.76 eV, where ε is 1.6 + 28i across c and −11 + 23i along c.", "The remaining notes are on the crystal's structure and ground state.", "The crystal lies 80 meV per atom above another structure of this formula, one from the Materials Project in space group Cmcm."]}, "run_times": {"this_property": ["r²SCAN single point with independent-particle optics (6 atoms, 640 k-points, 77 bands, k·p interpolation between the k-points): 55 s on 4 vCPUs (Intel Xeon)."]}}